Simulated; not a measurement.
{"formula": "TiV2S4", "space_group": "C2/m", "property": "band gap", "method": {"name": "HSE06, without phonons or spin–orbit coupling", "program": "dft", "known_error": "In our tests on 44 magnetic insulators of 3d metals, HSE06 missed the measured gap, mostly an edge of absorption, by 0.7 eV on average, and was usually too wide."}, "notes": ["HSE06's band edges were sought on its k-mesh, at points where the ground state's bands lie at or near their edges, and where its own levels pointed to a narrower gap. So a place that symmetry doesn't fix is usually taken from those bands, and is only rough.", "HSE06 can open a false gap in a magnetic chalcogenide, pnictide or intermetallic compound of V, Cr, Fe, Co or Ni that is really a metal, or make a real gap far too wide: in one of our tests three times the measured one.", "Coordinates of k are in the reciprocal axes of the conventional cell.", "The remaining notes are on the crystal's structure and ground state.", "Without a U, r²SCAN can turn an insulating sulfide or selenide with moments into a metal, as r²SCAN did GaV₄S₈ in our tests, though most such metals had no gap in HSE06 either.", "r²SCAN can give a metal moments that are too large, or that the real one lacks, and can choose the wrong order."], "values": {"band_gap_eV": 0.51, "gap_type": "indirect", "valence_top_at": "near k = (1, 0.33, 0)", "conduction_bottom_at": "Γ", "least_direct_gap_eV": 0.88, "least_direct_gap_at": "near k = (0.81, 0.05, −0.28)"}, "structure": {"cell": {"a": 12.833, "b": 3.506, "c": 6.031, "beta": 118.18}, "sites": [["Ti", "2a", 0, 0, 0], ["V", "4i", 0.2577, 0, 0.2804], ["S", "4i", 0.1204, 0, 0.4514], ["S", "4i", 0.3702, 0, 0.0314]], "relaxed_in": "r²SCAN", "starting_structure": "a guess, made by putting other elements into another crystal's structure, and relaxing or resizing it with learned potentials"}, "ground_state": {"method": "r²SCAN", "program": "dft", "energy_above_hull_meV_per_atom": 33, "band_gap_eV": 0.0, "magnetic_order": "antiferromagnetic"}, "notes_on_the_results": {"notes": ["The structure was relaxed as a metal's, since r²SCAN leaves it no gap."]}, "run_times": {"this_property": ["HSE06 single point with band energies, 5 runs (7 atoms, 135 k-points, spin-polarised): from 41 s (bands at 5 k-points) to 52 s (bands at 15 k-points) on 16 vCPUs (AMD EPYC), summing to 3.8 min.", "PBEsol+U single point (7 atoms, 36 k-points, spin-polarised): 10 s on 4 vCPUs (AMD EPYC).", "HSE06 single point (7 atoms, 135 k-points, spin-polarised): 63 s on 16 vCPUs (AMD EPYC).", "Together these used 79 vCPU-minutes."]}}